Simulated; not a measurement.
{"formula": "Hg2TeO3", "space_group": "Pma2", "property": "dielectric response", "method": {"name": "r²SCAN perturbation theory for the field, and r²SCAN+rVV10 finite displacements for the vibrations, at 0 K", "program": "dft", "known_error": "In our tests against measurements, in r²SCAN, electronic permittivities of main-group and closed-shell compounds were typically 4% too high (65 crystals)."}, "notes": ["The indices and the reflectance, at normal incidence, hold well below the gap and above the vibrations, and the polarisability is by Clausius and Mossotti's relation. A single permittivity is a mean over directions, and the single index and the reflectance follow from the mean electronic permittivity. The principal indices are listed lowest first, and the birefringence is their spread.", "Tensors have x along a and y in the plane of a and b, and a Born tensor is that of the atom at its site's listed position, with a row for each direction of the field. An element's sites are numbered in the structure's order.", "The listed frequencies are harmonic, at Γ and transverse, with each degenerate set given once, and a negative one is imaginary. Stability away from Γ wasn't calculated.", "The values leave out spin–orbit coupling.", "The remaining notes are on the crystal's structure and ground state.", "The gap in r²SCAN+rVV10 is typically 20 to 30% too narrow, by our tests."], "structure": {"cell": {"a": 11.258, "b": 5.841, "c": 3.546}, "sites": [["Hg", "4d", 0.0605, 0.1849, 0], ["Te", "2c", 0.25, 0.5612, 0.4166], ["O", "2c", 0.25, 0.2491, 0.5208], ["O", "4d", 0.1244, 0.5339, 0.053]], "relaxed_in": "r²SCAN+rVV10", "starting_structure": "a calculated one from the Materials Project"}, "values": {"static_permittivity": null, "electronic_permittivity": 4.98, "ionic_permittivity": null, "refractive_index": 2.23, "principal_refractive_indices": [2.226, 2.234, 2.236], "birefringence": 0.01, "reflectance_below_the_gap": 0.145, "electronic_polarisability_Å3_per_formula_unit": 15.9, "static_permittivity_tensor": null, "electronic_permittivity_tensor": [[4.99, 0, 0], [0, 4.96, 0], [0, 0, 5.0]], "born_charges_e": [{"site": "Hg", "mean": 1.55, "tensor": [[1.88, 0.73, -0.08], [0.07, 1.96, 0.17], [-0.19, 0.24, 0.82]]}, {"site": "Te", "mean": 3.37, "tensor": [[3.48, 0, 0], [0, 1.77, -0.31], [0, -0.31, 4.86]]}, {"site": "O1", "mean": -1.93, "tensor": [[-2.13, 0, 0], [0, -1.73, 0.18], [0, 0.65, -1.93]]}, {"site": "O2", "mean": -2.27, "tensor": [[-2.55, -0.61, -0.67], [0.24, -1.98, 0.02], [-0.44, -0.26, -2.28]]}], "infrared_active_frequencies_cm-1": [-25, 13, 43, 49, 49, 56, 61, 68, 96, 141, 193, 196, 210, 228, 242, 285, 291, 400, 431, 433, 581, 606, 629, 721, 723], "permittivity_that_each_adds": null, "other_optical_frequencies_cm-1": [23, 46, 97, 164, 240, 245, 416, 668], "highest_polar_longitudinal_frequency_cm-1": 735}, "ground_state": {"method": "r²SCAN+rVV10", "program": "dft", "energy_above_hull_meV_per_atom": 46, "magnetic_order": "none"}, "notes_on_the_results": {"notes": ["The static permittivity is too unsure to count as a result. A vibration at Γ is imaginary, at 25i cm⁻¹, so in r²SCAN+rVV10 the crystal would distort, unless zero-point motion or heat holds it. The ions' response holds only at a minimum. Moving the atoms along the vibration at 25i cm⁻¹ would lower the space group to Pm. From the electrons and the real vibrations alone, the static permittivity would be 124 along a, 7.47 along b and 16.2 along c, with a mean of 49.3.", "The lowest optical vibration's kinetic energy is 59% Te, 29% O and 12% Hg, and the highest one's 91% O.", "By site, the lowest vibration's kinetic energy is 59% Te, 19% O2 and 12% Hg.", "The remaining notes are on the crystal's structure and ground state.", "The crystal lies 46 meV per atom above another structure of this formula, one built by analogy with a form of Hg₂SeO₃, in space group Ibam."]}, "run_times": {"this_property": ["r²SCAN+rVV10 finite-difference Γ-point phonons with their ground state (12 atoms, 64 k-points): 71 s on 16 vCPUs (AMD EPYC).", "r²SCAN DFPT permittivity and Born charges with their ground state (12 atoms, 64 k-points, further k-points of its own for the field's response): 26 s on 16 vCPUs (AMD EPYC).", "Together these used 26 vCPU-minutes."]}}